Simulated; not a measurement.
{"material": "amorphous Al₅₃Y₃₉Si₈ oxide", "family": "amorphous high-κ oxides", "design": {"base": "Al", "second": "Y", "second_percent": 39, "third": "Si", "third_percent": 8, "fourth": null, "fourth_percent": 0, "nitrogen": 0}, "nominal_atomic_percent": {"Al": 20.87, "O": 60.63, "Si": 3.15, "Y": 15.35}, "method": "One cell of this glass, which learned potentials quenched from the melt and DFT then relaxed. One cell's values scatter about the glass's. Springs kept the hot anions from pairing. So fast a quench leaves more disorder than a real glass has, and the composition may really crystallise or unmix. VASP then calculated the cells in r²SCAN+rVV10 at one k-point, without spin. A cell counts as relaxed if no force is over 0.15 eV/Å. A learned potential proposes how the ions follow a strain or a field, and directions in which it slides are pinned. That can leave one cell's modulus a fifth too high. The moduli are Voigt's averages, an upper bound. Neighbours are counted within 1.32 times the cation's usual distance to its three nearest anions, and their means are over the cations. The mean bond length averages each kind of bond's median. The formation energy is from the elements' crystals and molecules, whose runs had their own cutoff and k-meshes, with no correction. The electrons' responses are plain r²SCAN's. The spectrum is of independent electrons on a finer mesh, with the empty bands raised by HSE06's shift. Tauc's line is fitted where α is 30,000 to 200,000 per cm, and no gap is given where it ends well below the cells' lowest transitions. The index is at 633 nm, from ε∞ in a finite field, with that spectrum's dispersion.", "check_against_measurements": {"summary": "Against measurements on dense films and bulk glasses of oxides and oxynitrides, this method's mean error, and its root-mean-square error in a change, were: density 1% low and 5% (45 cases); Young's modulus 18% low and 21% (29 cases); index 1% high and 3% (34 cases); dielectric constant κ 3% low and 37% (76 cases); Tauc gap 13% low and 23% (31 cases, and 1 with no value). Over amorphous materials of all sorts, they were 1% high and 2% for 50 bond lengths, and 1% high and 13% for 53 coordination numbers. No formation energy or thermal conductivity was compared.", "properties": {"density": {"bar": "met", "least_change_taken_as_resolved": "12%"}, "Young's modulus": {"bar": "missed, with an error in a change of 21% (23% among films), against a bar of 11% and 64% for predicting no change", "least_change_taken_as_resolved": "26%"}, "refractive index": {"bar": "missed, with an error in a change of 4.1% among films, against a bar of 3.5% and 19% for predicting no change", "least_change_taken_as_resolved": "7%"}, "dielectric constant κ": {"bar": "missed, with an error in a change of 37% (45% among films), against a bar of 15% and 90% for predicting no change", "least_change_taken_as_resolved": "57%"}, "Tauc gap": {"bar": "missed, with an error in a change of 23%, against a bar of 9% and 39% for predicting no change", "least_change_taken_as_resolved": "26%"}, "mean bond length": {"bar": "missed, with an error in a change of 2.7% among films, against a bar of 2% and 22% for predicting no change", "least_change_taken_as_resolved": "4%"}, "mean coordination number": {"bar": "missed, with an error in a change of 13% (15% among films), against a bar of 10% and 69% for predicting no change", "least_change_taken_as_resolved": "17%"}}}, "atoms_in_the_cell": {"Al": 21, "O": 60, "Si": 3, "Y": 15}, "density_g_per_cm3": 3.855, "youngs_modulus_gpa": 118.338, "mean_coordination": 5.179, "mean_bond_length_angstrom": 2.026, "formation_energy_ev_per_atom": -3.455, "static_dielectric_constant": 10.574, "refractive_index": 1.767, "tauc_gap_ev": 6.005, "bulk_modulus_gpa": 105.439, "shear_modulus_gpa": 45.066, "electronic_dielectric_constant": 3.06, "hse06_gap_between_levels_at_gamma_ev": 5.364, "failures": [], "structure_from_the_learned_potential": {"cubic_cell_side_angstrom": 10.836, "positions_angstrom": {"Al": [[8.953, 4.255, 8.109], [0.527, 8.559, 4.222], [2.133, 3.181, 3.549], [8.093, 7.172, 8.447], [1.674, 8.711, 8.231], [3.339, 7.91, 3.076], [6.531, 3.497, 9.209], [1.858, 0.558, 8.13], [0.298, 5.746, 3.634], [3.592, 7.529, 10.435], [9.592, 9.984, 8.032], [4.914, 6.139, 8.526], [10.292, 7.07, 6.573], [5.042, 3.128, 3.325], [2.687, 1.826, 10.429], [6.068, 6.081, 3.309], [7.374, 5.459, 6.399], [9.764, 10.322, 1.833], [7.347, 10.292, 5.96], [7.563, 0.722, 9.834], [10.647, 0.322, 10.386]], "O": [[1.229, 1.077, 9.751], [5.313, 7.226, 9.876], [1.947, 8.002, 9.815], [6.013, 3.529, 0.161], [5.335, 3.229, 5.153], [5.291, 9.878, 1.876], [1.103, 7.42, 7.164], [7.027, 6.212, 4.844], [8.085, 7.251, 10.153], [1.413, 1.594, 3.792], [9.039, 5.94, 7.308], [5.226, 4.363, 8.398], [10.835, 6.039, 10.809], [3.634, 8.947, 4.619], [2.922, 9.927, 7.797], [10.59, 3.808, 8.258], [9.971, 2.744, 4.888], [4.124, 6.808, 7.065], [2.717, 9.354, 2.068], [0.224, 5.631, 5.428], [2.434, 3.502, 10.761], [4.527, 1.107, 6.48], [4.673, 1.149, 3.922], [4.553, 6.803, 3.851], [10.584, 9.006, 2.739], [9.214, 0.358, 9.301], [8.137, 9.503, 1.756], [6.946, 0.994, 5.201], [3.501, 3.294, 2.51], [2.585, 3.916, 5.106], [6.095, 9.663, 6.977], [9.261, 8.291, 7.787], [9.201, 0.502, 3.306], [8.925, 10.657, 6.577], [2.241, 4.615, 7.49], [10.351, 1.067, 1.102], [1.026, 9.897, 5.125], [9.881, 6.338, 2.586], [1.605, 7.169, 3.684], [0.488, 10.059, 8.193], [9.954, 7.934, 5.087], [3.31, 6.96, 1.348], [3.491, 0.812, 0.754], [10.542, 9.557, 0.251], [8.071, 4.347, 9.602], [0.814, 4.219, 2.948], [1.507, 1.462, 6.653], [6.63, 6.614, 7.578], [8.422, 3.673, 1.583], [7.636, 3.864, 7.018], [6.713, 10.066, 9.736], [4.094, 9.319, 10.568], [3.414, 5.818, 9.751], [3.4, 1.613, 8.782], [6.535, 1.764, 8.853], [7.048, 6.891, 2.073], [6.431, 2.299, 2.582], [5.589, 4.638, 2.581], [7.103, 9.242, 4.546], [7.554, 1.367, 0.618]], "Si": [[3.846, 10.13, 1.144], [5.476, 1.606, 5.273], [7.09, 2.816, 1.194]], "Y": [[4.056, 4.722, 0.866], [0.592, 3.516, 6.263], [10.38, 0.658, 5.154], [8.794, 5.672, 0.633], [5.361, 8.034, 5.681], [3.824, 3.187, 7.15], [6.88, 0.142, 2.92], [8.516, 7.947, 3.379], [1.371, 4.951, 9.487], [10.076, 2.572, 2.678], [2.849, 0.148, 4.953], [0.812, 7.868, 0.932], [6.541, 8.51, 0.37], [4.953, 10.701, 8.542], [2.499, 6.128, 5.866]]}}, "structure_relaxed_by_dft": {"cubic_cell_side_angstrom": 10.825, "positions_angstrom": {"Al": [[8.971, 4.251, 8.125], [0.528, 8.555, 4.226], [2.131, 3.182, 3.527], [8.065, 7.16, 8.441], [1.678, 8.691, 8.205], [3.332, 7.897, 3.064], [6.574, 3.506, 9.094], [1.871, 0.54, 8.128], [0.292, 5.751, 3.634], [3.584, 7.531, 10.431], [9.588, 9.954, 8.039], [4.886, 6.139, 8.517], [10.274, 7.041, 6.563], [5.021, 3.114, 3.299], [2.692, 1.822, 10.416], [6.048, 6.058, 3.31], [7.322, 5.41, 6.417], [9.763, 10.323, 1.844], [7.332, 10.278, 5.955], [7.569, 0.715, 9.806], [10.63, 0.361, 10.4]], "O": [[1.238, 1.062, 9.745], [5.31, 7.2, 9.886], [1.947, 8.024, 9.81], [6.025, 3.528, 0.1], [5.368, 3.264, 5.143], [5.283, 9.865, 1.895], [1.094, 7.383, 7.167], [6.99, 6.155, 4.855], [8.068, 7.238, 10.148], [1.391, 1.613, 3.826], [9.004, 5.903, 7.279], [5.197, 4.369, 8.388], [10.817, 6.04, 10.779], [3.641, 8.956, 4.594], [2.936, 9.904, 7.788], [10.6, 3.788, 8.233], [9.903, 2.734, 4.939], [4.101, 6.819, 7.058], [2.701, 9.34, 2.058], [0.215, 5.624, 5.425], [2.452, 3.507, 10.705], [4.542, 1.117, 6.477], [4.663, 1.208, 3.92], [4.537, 6.791, 3.858], [10.587, 9.005, 2.739], [9.227, 0.374, 9.283], [8.133, 9.503, 1.76], [6.944, 0.99, 5.188], [3.48, 3.289, 2.469], [2.606, 3.912, 5.082], [6.083, 9.643, 6.971], [9.263, 8.254, 7.791], [9.199, 0.49, 3.329], [8.907, 10.621, 6.587], [2.237, 4.611, 7.464], [10.344, 1.095, 1.132], [1.041, 9.885, 5.13], [9.878, 6.346, 2.576], [1.603, 7.164, 3.691], [0.497, 10.043, 8.143], [9.943, 7.924, 5.084], [3.308, 6.954, 1.351], [3.492, 0.813, 0.756], [10.52, 9.577, 0.256], [8.103, 4.346, 9.621], [0.791, 4.212, 2.973], [1.543, 1.468, 6.658], [6.604, 6.596, 7.576], [8.41, 3.672, 1.576], [7.552, 3.837, 7.157], [6.737, 10.037, 9.707], [4.112, 9.305, 10.565], [3.39, 5.839, 9.715], [3.408, 1.592, 8.777], [6.537, 1.751, 8.83], [7.03, 6.889, 2.088], [6.413, 2.3, 2.543], [5.566, 4.63, 2.55], [7.094, 9.23, 4.541], [7.558, 1.359, 0.599]], "Si": [[3.843, 10.117, 1.151], [5.488, 1.639, 5.277], [7.081, 2.818, 1.153]], "Y": [[4.083, 4.711, 0.81], [0.615, 3.502, 6.232], [10.37, 0.646, 5.181], [8.78, 5.669, 0.645], [5.354, 8.026, 5.665], [3.804, 3.17, 7.16], [6.871, 0.15, 2.912], [8.505, 7.948, 3.375], [1.363, 4.963, 9.457], [10.02, 2.577, 2.73], [2.854, 0.162, 4.955], [0.798, 7.867, 0.921], [6.537, 8.497, 0.378], [4.959, 10.685, 8.539], [2.505, 6.114, 5.838]]}}, "run_times": ["melt and quench on the learned potential PET-MAD-S 1.6 (with VASP's single points, to correct its pressure), 6 runs (99 to 102 atoms): 4,190 to 6,581 s each on 4 vCPUs (AMD EPYC).", "r²SCAN+rVV10 relaxation in VASP, 6 runs (99 to 102 atoms): 273 to 802 s each on 16 vCPUs (AMD EPYC, Intel Xeon).", "r²SCAN response to a field in VASP, 4 runs (99 atoms): 896 to 1,174 s each on 16 vCPUs (AMD EPYC, Intel Xeon).", "r²SCAN+rVV10 force constants in VASP, 4 runs (99 atoms): 344 to 936 s each on 16 vCPUs (AMD EPYC, Intel Xeon).", "r²SCAN+rVV10 elastic constants in VASP, 6 runs (99 to 102 atoms): 558 to 1,536 s each on 16 vCPUs (AMD EPYC).", "HSE06 levels in VASP, 4 runs (99 atoms): 127 to 253 s each on 16 vCPUs (AMD EPYC).", "r²SCAN optical spectrum in VASP, 4 runs (99 atoms): 416 to 869 s each on 16 vCPUs (AMD EPYC, Intel Xeon)."]}